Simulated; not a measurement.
{"formula": "Ag2SO4", "space_group": "Fddd", "property": "a structure, formation energy and energy above competing phases from up to four learned potentials", "method": {"name": "a look by learned potentials, starting from the crystal as relaxed in r²SCAN", "program": "UPET 0.3.1; MACE 0.3.16; ASE 3.30", "run_in": "the learned potential PET-MAD", "as_run": ["Learned potentials relaxed the crystal again, with its symmetry kept, so the structure and all values here come from their relaxations and not from DFT's. They give no moments and no gap. This is PET-MAD's structure."], "in_general": "Up to four learned potentials, and not DFT, relax the crystal, its elements and its likeliest competing phases: PET-MAD 1.6 and PET-OMATPES, which learned r²SCAN, and PET-OMat and MACE-MPA-0, which learned PBE. The first that suits it gives the values. None has dispersion or tells magnetic orders apart. For nine in ten dense, nonmagnetic crystals, volume was within 1% of r²SCAN's, and energy above competing phases within 25 meV per atom. ASE relaxes each structure, and our own scripts compare their energies. A gas is taken as a solid, with a fixed correction to r²SCAN's gas in the potentials that learned that functional."}, "notes": ["potential | learned from | space group | volume (Å³ per atom) | formation energy (eV per atom) | height above the lowest mixture (meV per atom)", "Fixed settings of the potentials' relaxations of a crystal and its competing phases, unless a run says otherwise: BFGS moves the atoms and the cell together, in steps of up to 0.15 Å, until the forces are under 0.003 eV/Å or ten energies in a row lie within 0.04 meV per atom. It stops after 300 steps, or fewer in a cell of over 20 atoms, and has then settled only if its energy moved by under 2 meV per atom in the last fifth of those steps."], "values": {"volume_in_a_learned_potential_at_its_own_relaxed_structure_in_Å³_per_atom": 13.75, "formation_energy_in_a_learned_potential_at_its_own_relaxed_structures_in_eV_per_atom": -0.984, "energy_above_competing_phases_in_a_learned_potential_at_its_own_relaxed_structures_in_meV_per_atom": -40}, "structure": {"origin_choice": 2, "cell": {"a": 5.573, "b": 10.963, "c": 12.541}, "sites": [["Ag", "16f", 0.125, 0.4263, 0.125], ["S", "8a", 0.125, 0.125, 0.125], ["O", "32h", 0.0267, 0.2955, 0.4436]], "relaxed_in": "r²SCAN", "starting_structure": "a measured one from the Crystallography Open Database"}, "notes_on_the_results": {"notes": ["Learned potentials relaxed the crystal again, with its symmetry kept, so the structure and all values here come from their relaxations and not from DFT's. They give no moments and no gap. This is PET-MAD's structure.", "Relaxed Ag₂SO₄: space group Fddd, 14 atoms in the primitive cell, 13.75 Å³ per atom, 5.38 g/cm³", "{\"group\": \"Fddd\", \"origin\": 2, \"cell\": {\"a\": 5.527, \"b\": 11.11, \"c\": 12.54}, \"sites\": [[\"Ag\", \"16f\", 0.125, 0.4247, 0.125], [\"S\", \"8a\", 0.125, 0.125, 0.125], [\"O\", \"32h\", 0.0276, 0.2964, 0.4437]]}", "Neighbours: Ag has 6 O (2 at 2.36, 2 at 2.50 and 2 at 2.74 Å) and 2 Ag at 2.98 Å. S has 4 O at 1.49 Å. O has 1 S at 1.49 Å and 3 Ag (1 at 2.36, 1 at 2.50 and 1 at 2.74 Å).", "PET-MAD | r²SCAN | Fddd | 13.75 | −0.984 | −40", "PET-OMATPES | r²SCAN | Fddd | 13.65 | −0.975 | −41", "PET-OMat | PBE | Fddd | 14.60 | −0.859 | −24", "MACE-MPA-0 | PBE | Fddd | 14.63 | −0.812 | −58", "Each potential's energies are on its own scale. It relaxed the elements too, and the listed phases that were likeliest to compete: 5 compounds of other formulas. In PET-MAD the energy above these competing phases is −40 meV per atom, which is the height above the mixture.", "In PET-MAD and MACE-MPA-0, the lowest mixture is 57% Ag₃SO₄ (from our own calculations, space group Fm-3m) and 43% AgSO₄ (structure by analogy, space group Pnma), by atoms. In PET-OMATPES and PET-OMat, it is 57% Ag₃SO₄ (from our own calculations, space group Fm-3m) and 43% AgSO₄ (from the Materials Project, space group C2/c), by atoms.", "Relaxing the crystal took 23 steps in PET-MAD, 7 steps in PET-OMATPES (from PET-MAD's result), 27 steps in PET-OMat and 26 steps in MACE-MPA-0."]}, "run_times": {"this_calculation": ["The learned potentials MACE-MPA-0, PET-MAD, PET-OMat and PET-OMATPES, relaxation in each, 11 runs: from 21 s (1 atom) to 1.9 min (32 atoms) on 4 vCPUs, summing to 11 min."]}}